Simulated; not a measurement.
{"formula": "Na2FeGeS4", "space_group": "I-4", "property": "magnetic ground state among collinear orders", "method": {"name": "r²SCAN", "program": "dft", "known_error": "On insulators without a U in our tests, it told rightly whether a magnet has a net moment or is an antiferromagnet in 124 of 135, missed measured ordered moments by 0.4 μB on average, and gave an order to 9 of 22 that really have none. Its competing phases and elements may have used any of our builds. Put on one zero, their energies agreed within 0.13 meV per atom in nine of ten, but about one magnetic run in fifty ended in another state."}, "notes": ["The moments are spins alone, and a site's is that within a sphere whose radius is about 0.4 of its atom's shortest bond."], "caution": "Some of these results are doubtful; see the notes after them.", "structure": {"cell": {"a": 6.299, "c": 9.27}, "sites": [["Na", "2a", 0, 0, 0], ["Na", "2c", 0, 0.5, 0.25], ["Fe", "2b", 0, 0, 0.5], ["Ge", "2d", 0, 0.5, 0.75], ["S", "8g", 0.1827, 0.2612, 0.6221]], "relaxed_in": "r²SCAN", "starting_structure": "a calculated one from the Alexandria database"}, "values": {"magnetic_order": "ferromagnetic", "kind_of_order_is_decided_in_this_method": true, "net_moment_μB_per_formula_unit": 4.0, "magnetisation_T": 0.25, "site_moments_μB": {"Fe": 3.3, "S": 0.06}, "list_of_orders": [{"order": "parallel spins", "energy_meV_per_magnetic_atom": 0}, {"order": "spins opposed in none of the Fe–Fe pairs at 6.30 Å and half at 6.43 Å", "energy_meV_per_magnetic_atom": 3.1}, {"order": "spins opposed in half of the Fe–Fe pairs at 6.30 Å and half at 6.43 Å", "energy_meV_per_magnetic_atom": 3.2}, {"order": "spins opposed in all of the Fe–Fe pairs at 6.30 Å and half at 6.43 Å", "energy_meV_per_magnetic_atom": 3.7}]}, "ground_state": {"method": "r²SCAN", "program": "dft", "energy_above_hull_meV_per_atom": 17}, "notes_on_the_results": {"notes": ["By their coarse meshes of k-points, the list's energies can be several meV off.", "This is the lowest state found from six collinear starts. The list's distances and energies, per Fe, are from rougher runs with fewer k-points, on the structure relaxed from parallel spins. With the full k-points, and relaxed only where that promised a gain, the best other state (spins opposed in half of the pairs at 6.30 Å and half at 6.43 Å) lies 3.2 meV per Fe higher. The list leaves out further states, from +6.1 up.", "Without a U, the gap in r²SCAN of a compound with moments on an open d shell can be several times too narrow."]}}